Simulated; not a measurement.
{"formula": "AgMgZnF6", "space_group": "C2/c", "property": "band gap and magnetic moments under pressure", "method": {"name": "r²SCAN, from cells of slightly less and more volume with the shape and atoms relaxed, at 0 K", "program": "dft", "known_error": "In our tests of r²SCAN on nine mostly stiff crystals without moments, the gap's dE/d ln V was on average 1.0 eV from the measured one and its dE/dP 7 meV per GPa, though a soft crystal's error per GPa can be many times that, and those tests say nothing of a magnet's slopes."}, "notes": ["The remaining notes are on the crystal's structure and ground state.", "r²SCAN can choose the wrong magnetic order, or give one to a crystal that really has none."], "caution": "The crystal's structure or ground state is in some doubt; see the notes after the results.", "structure": {"cell": {"a": 5.16, "b": 9.247, "c": 9.407, "beta": 91.7}, "sites": [["Ag", "4a", 0, 0, 0], ["Mg", "4e", 0, 0.3504, 0.25], ["Zn", "4e", 0, 0.6827, 0.25], ["F", "8f", 0.1575, 0.4879, 0.8629], ["F", "8f", 0.1826, 0.1537, 0.869], ["F", "8f", 0.1876, 0.2019, 0.3577]], "relaxed_in": "r²SCAN", "starting_structure": "a calculated one from the Alexandria database"}, "values": {"gap_slope_with_pressure_meV_per_GPa": -35.7, "gap_slope_with_log_volume_eV": 2.51, "least_direct_gap_slope_with_log_volume_eV": 2.47, "log_moment_slope_with_log_volume": 0.09, "hydrostatic_bulk_modulus_GPa": 70.3}, "ground_state": {"method": "r²SCAN", "program": "dft", "energy_above_hull_meV_per_atom": 47, "band_gap_eV": 0.91, "magnetic_order": "antiferromagnetic"}, "notes_on_the_results": {"notes": ["With 2% less and more volume (steps of 0.02 in ln V), and the shape and atoms relaxed, in the same magnetic order, the pressure changes by +1.50 and −1.31 GPa, which is a bulk modulus of 70.3 GPa. Each 1% of volume changes a by 0.13%, b by 0.21% and c by 0.66%, and the angles too.", "The r²SCAN gap changes by −48 meV when squeezed and by +52 meV when stretched, so dE/d ln V is 2.51 eV and dE/dP is −35.7 meV per GPa.", "The least direct gap changes by −47 meV when squeezed and by +52 meV when stretched, so its dE/d ln V is 2.47 eV and its dE/dP is −35.2 meV per GPa.", "The integral of the spin density's size, which is 0.12 μB per atom, changes by −0.18% when squeezed and by +0.17% when stretched, so d ln m/d ln V is 0.09.", "The remaining notes are on the crystal's structure and ground state.", "The crystal's relaxation began in space group P-31c with 18 atoms in the primitive cell, and didn't keep that symmetry.", "Against the structure on which the magnetic orders were first compared, the lowest one's relaxation strains the crystal by up to 2.2% and shifts atoms by up to 0.24 Å.", "Without a U, the gap in r²SCAN of a compound with moments on an open d shell can be several times too narrow."]}, "run_times": {"this_property": ["r²SCAN relaxation in a fixed cell, 9 runs (36 atoms, 90 k-points, spin-polarised): from 38 s (2 steps) to 92 s (5 steps) on 16 vCPUs (Intel Xeon), summing to 11 min.", "r²SCAN single point with band energies, 3 runs (36 atoms, 90 k-points, bands at 57 k-points, spin-polarised): 54 to 72 s each on 16 vCPUs (Intel Xeon), summing to 3.0 min.", "Together these used 3.8 vCPU-hours."]}}